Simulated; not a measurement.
{"formula": "La2CoIrO6", "space_group": "P2_1/c", "property": "magnetic ordering temperature, exchange couplings and magnons", "method": {"name": "r²SCAN+U (U = 2.3 eV on Co) fit to collinear orders' energies, with a classical Monte Carlo", "program": "The DFT code and UppASD 6.0.2", "known_error": "On oxides and fluorides with a U it was mostly too low, and came within a quarter of the measured ordering temperature for 7 of 9 in our first test but only 1 of 11 in a second, where it gave 0.1 to 2 times the measured one, and it was far too high for a ferromagnetic iodide."}, "notes": ["The couplings are from the energies of collinear orders, with the relaxed crystal held. 25 runs were made, in cells of up to 40 atoms. The k-meshes have 36 to 72 points.", "The Curie–Weiss temperature is much rougher than an ordering temperature, and can have the wrong sign where couplings compete.", "A coupling's neighbours are the number of such pairs that an atom of its first site has, on average.", "With a U the couplings and magnons may still be too strong. Classical spins order too low, which can hide that in the temperature.", "The values leave out spin–orbit coupling.", "The remaining notes are on the crystal's structure and ground state.", "The ground state's two gaps alone don't show whether spin–orbit coupling has inverted the bands.", "The magnetic orders were compared without spin–orbit coupling, which is strong on Ir, and can change which is lowest.", "r²SCAN+U can choose the wrong magnetic order, or give one to a crystal that really has none."], "caution": "Some of these results are doubtful; see the notes after them.", "structure": {"cell": {"a": 5.503, "b": 5.816, "c": 9.534, "beta": 124.43}, "sites": [["La", "4e", 0.231, 0.0554, 0.7475], ["Co", "2a", 0, 0, 0], ["Ir", "2d", 0.5, 0, 0.5], ["O", "4e", 0.1558, 0.2024, 0.4516], ["O", "4e", 0.2677, 0.7074, 0.4576], ["O", "4e", 0.3365, 0.0233, 0.253]], "relaxed_in": "r²SCAN+U (U = 2.3 eV on Co)", "starting_structure": "a calculated one from the Materials Project"}, "values": {"curie_temperature_K": 53, "mean_field_temperature_K": 74, "curie_weiss_temperature_K": 44, "model_keeps_the_order": true, "magnon_bandwidth_meV": 55, "spin_wave_stiffness_meV_Å2": 53, "exchange_stiffness_pJ_per_m": 0.68, "mean_spins_with_what_they_induce_μB": {"Co": 3.0, "Ir": 1.0}, "chief_couplings": [{"pair": "Co–Ir", "distance_Å": 3.93, "neighbours": 2, "J_meV": 4.73}, {"pair": "Co–Ir", "distance_Å": 4.0, "neighbours": 2, "J_meV": 2.14}, {"pair": "Co–Ir", "distance_Å": 4.0, "neighbours": 2, "J_meV": 0.71}, {"pair": "Co–Co", "distance_Å": 5.58, "neighbours": 4, "J_meV": 0.45}, {"pair": "Ir–Ir", "distance_Å": 5.58, "neighbours": 4, "J_meV": 0.98}, {"pair": "Ir–Ir", "distance_Å": 5.64, "neighbours": 4, "J_meV": 0.53}]}, "ground_state": {"method": "r²SCAN+U", "program": "dft", "energy_above_hull_meV_per_atom": 0, "magnetic_order": "ferromagnetic"}, "notes_on_the_results": {"notes": ["They are fitted to E = −Σ J e·e over pairs of unit vectors, so a positive J favours parallel spins. There are 15 couplings, out to 7.9 Å, which take in those of longer bonds. Of the couplings, 9 are too small to tell from none, and taken as none. The fit has no separate term for 2 bonds within that reach. The fit misses the energies by 0.56 meV per spin, where those energies span 16 meV per spin. With only 7 of the couplings it misses by 0.69, so the others may be standing in for something else, and the results are rough.", "All of one atom's couplings add up to: Co +17.0, Ir +21.2 meV.", "In the model this order is stable against every small turn, so no spiral, canting or other order lies lower.", "The magnons are from linear spin-wave theory without anisotropy. Their stiffness is the geometric mean of three principal values that run from 35 to 100 meV Å².", "With the same couplings, quantum spins that all had one S would have mean-field and Curie–Weiss temperatures (S + 1)/S times as large as these classical ones. But the model's moments differ in size, and if the real spins do too, no such factor holds.", "The remaining notes are on the crystal's structure and ground state.", "The crystal has moments on Ir, which has no U, and in our tests on such compounds so narrow a gap in r²SCAN+U was typically a seventh of HSE06's."]}, "run_times": {"this_property": ["r²SCAN+U single point, 25 runs (spin-polarised): from 30 s (20 atoms, 72 k-points) to 2.6 min (40 atoms, 36 k-points) on 16 vCPUs, summing to 32 min.", "UppASD, classical Heisenberg Monte Carlo temperature scan with the model's ground state and spin waves (4 spins and 24 couplings per cell, supercells of some thousands of spins): 13 s on 16 vCPUs (Intel Xeon).", "Together these used 8.7 vCPU-hours."]}}